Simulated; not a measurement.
{"formula": "BaAlGeF", "space_group": "P4/nmm", "property": "Seebeck coefficient against doping and temperature", "of": {"carriers": "holes"}, "method": {"name": "Boltzmann equation at a constant relaxation time, on HSE06's bands with spin–orbit coupling, as our own script fitted them to its levels and r²SCAN's", "program": "The DFT code and BoltzTraP2 26.3.1", "known_error": "In our tests on five undoped semimetals at 300 K, it had the wrong sign in two, and missed the measured coefficients by 8 to 79 μV/K, while it gave another, Fe₂VAl, a false gap of about 1 eV. In later tests with the DFT code on ScAs and WSi₂, whose bands overlap by over 1 eV, it had the right signs, and missed their small coefficients by up to 7 μV/K. Our only test on a doped crystal whose bands overlap by over 0.1 eV in r²SCAN was Cu₃SbSe₄, which is really a semiconductor, and there it missed measured coefficients by up to 370 μV/K."}, "notes": ["BoltzTraP2 interpolated the bands from 514 k-points that symmetry leaves distinct, and misses further points near the edges by about 4 meV.", "Each mass is that of one parabolic band with as many holes and the same conductivity or Seebeck coefficient. Those are of the holes alone, and count the undoped crystal's own among them.", "While one sign of carrier conducts, the coefficient depends on how the relaxation time changes with energy, and not on its length. The second set of values has scattering in proportion to the density of states, which in doped crystals missed measurements by more, nearly always falling short, and sometimes had the wrong sign. Among undoped semimetals it had the measured sign in CoSi, NbP, NbAs, TaAs and ScAs, but on r²SCAN's bands not in Fe₂VAl.", "Doping only moves the Fermi level in the static crystal's bands, which is crude at 10²¹ per cm³. Phonon drag and polarons are left out, and whether the crystal can be so doped or so heated isn't calculated."], "caution": "Some of these results are doubtful; see the notes after them.", "structure": {"origin_choice": 2, "cell": {"a": 4.227, "c": 9.894}, "sites": [["Ba", "2c", 0.25, 0.25, 0.3418], ["Al", "2a", 0.75, 0.25, 0], ["Ge", "2c", 0.25, 0.25, 0.8452], ["F", "2b", 0.75, 0.25, 0.5]], "relaxed_in": "r²SCAN", "starting_structure": "a calculated one from the Materials Project"}, "values": {"net_doping_per_cm3": [1e+18, 1e+19, 1e+20, 1e+21], "seebeck_coefficient_microvolt_per_K": {"300 K": [16, 17, 29, 6], "600 K": [35, 35, 44, 31], "900 K": [39, 40, 46, 44]}, "seebeck_coefficient_with_scattering_by_density_of_states_microvolt_per_K": {"300 K": [-22, -20, -1, 6], "600 K": [-41, -39, -22, 28], "900 K": [-46, -45, -35, 28]}, "seebeck_coefficient_by_axis_microvolt_per_K": {"a": {"300 K": [16, 18, 30, 6], "600 K": [35, 35, 44, 31], "900 K": [39, 40, 46, 44]}, "c": {"300 K": [-28, -27, -5, 53], "600 K": [28, 29, 38, 44], "900 K": [54, 55, 61, 47]}}, "conductivity_over_relaxation_time_1e18_per_ohm_m_s": {"300 K": [38, 38, 40, 89], "600 K": [44, 44, 47, 88], "900 K": [48, 49, 51, 86]}, "conductivity_over_relaxation_time_by_axis_1e18_per_ohm_m_s": {"a": {"300 K": [57, 57, 60, 130], "600 K": [66, 66, 70, 130], "900 K": [72, 73, 76, 130]}, "c": {"300 K": [0.35, 0.35, 0.32, 1.2], "600 K": [0.4, 0.4, 0.41, 1.0], "900 K": [0.43, 0.44, 0.46, 0.9]}}, "undoped_seebeck_coefficient_microvolt_per_K": {"300 K": 16, "600 K": 34, "900 K": 39}, "undoped_seebeck_coefficient_with_scattering_by_density_of_states_microvolt_per_K": {"300 K": -22, "600 K": -41, "900 K": -46}, "undoped_seebeck_coefficient_by_axis_microvolt_per_K": {"a": {"300 K": 16, "600 K": 34, "900 K": 39}, "c": {"300 K": -28, "600 K": 28, "900 K": 54}}, "undoped_conductivity_over_relaxation_time_1e18_per_ohm_m_s": {"300 K": 38, "600 K": 44, "900 K": 48}, "undoped_conductivity_over_relaxation_time_by_axis_1e18_per_ohm_m_s": {"a": {"300 K": 57, "600 K": 66, "900 K": 72}, "c": {"300 K": 0.35, "600 K": 0.4, "900 K": 0.43}}, "undoped_carriers_of_each_sign_per_cm3": {"300 K": 9.6e+19, "600 K": 1.6e+20, "900 K": 2.1e+20}, "fermi_level_below_the_valence_band_top_eV": {"300 K": [0.03, 0.03, 0.05, 0.23], "600 K": [0.02, 0.02, 0.04, 0.23], "900 K": [0.01, 0.01, 0.03, 0.23]}, "conductivity_mass_in_electron_masses": {"300 K": [0.21, 0.21, 0.21, 0.32], "600 K": [0.23, 0.23, 0.24, 0.33], "900 K": [0.26, 0.26, 0.27, 0.35]}, "seebeck_mass_in_electron_masses": {"300 K": [1.6, 1.6, 1.6, 0.23], "600 K": [1.3, 1.3, 1.3, 0.63], "900 K": [1.1, 1.1, 1.0, 0.69]}, "highest_power_factor_over_relaxation_time_1e10_W_per_m_K2_s": {"300 K": 13, "600 K": 17, "900 K": 21}, "doping_at_that_power_factor_per_cm3": {"300 K": 4e+20, "600 K": 4e+20, "900 K": 6e+20}, "seebeck_coefficient_at_that_power_factor_microvolt_per_K": {"300 K": 47, "600 K": 53, "900 K": 55}, "overlap_of_these_bands_eV": 0.12}, "ground_state": {"method": "r²SCAN", "program": "dft", "energy_above_hull_meV_per_atom": 0, "magnetic_order": "none"}, "notes_on_the_results": {"notes": ["The bands are r²SCAN's, corrected by a fit to HSE06's own levels at 69 k-points. Near the edges the fit misses a point that is left out of it by about 7 meV, on average.", "The bands have an overlap of 0.12 eV, against an overlap of 0.11 eV in r²SCAN with spin–orbit coupling. A narrow gap or an overlap can change much with the method, and these results with it.", "Within 0.3 eV of their top, the valence bands have maxima at a point near k = (0.11, 0, 0.47) (4 valleys) and at Γ (one valley, 0.08 eV lower). Here k is in the reciprocal axes of the conventional cell. Valleys with a barrier of under 15 meV between them count as one.", "If the real crystal has a gap, even HSE06 may leave it too narrow or closed, since the structure was relaxed without one, which can move the bonds that set it.", "The undoped crystal's own electrons and holes change the coefficient by 10 μV/K or more up to 10²⁰ per cm³ at 300 K, up to 10²⁰ at 600 K and up to 10²¹ at 900 K, and the second set's often at heavier doping and lower temperature too. Those values hang on the overlap, and on giving electrons and holes the same relaxation time.", "The undoped values hang on the overlap, and the coefficient above all on the assumption that electrons and holes have the same relaxation time. At 300, 600 and 900 K the two sets disagree even in its sign, so the bands alone don't settle it.", "The values without an axis are for grains of all orientations side by side. It can conduct under 5% as well along c as it does at best, so the coefficient there is of little use, and a few carriers of the other sign can set it.", "The highest power factor is sought among the dopings of 10¹⁷ to 10²¹ per cm³ that give the coefficient the carriers' own sign, and leave the Fermi level within 0.5 eV of the overlap. At 300, 600 and 900 K its coefficient is under 100 μV/K in size, so the carriers' own conduction of heat would leave a poor thermoelectric.", "The remaining notes are on the crystal's structure and ground state.", "The ground state's bands, in r²SCAN, touch or overlap only slightly, and that functional can close a real gap."]}, "run_times": {"this_property": ["r²SCAN+SOC single point with band energies, 7 runs (8 atoms, 294 k-points): from 12 s (bands at 10 k-points) to 33 s (bands at 178 k-points) on 16 vCPUs (AMD EPYC), summing to 2.4 min.", "Gaussian-process model of a hybrid's correction to the bands, 4 runs: 2 to 4 s each on 4 vCPUs (AMD EPYC), summing to 11 s.", "HSE06+SOC single point with band energies, 3 runs (8 atoms, 36 k-points, light settings): from 78 s (bands at 23 k-points) to 91 s (bands at 18 k-points) on 16 vCPUs (AMD EPYC), summing to 4.2 min.", "BoltzTraP2, band interpolation and Boltzmann transport (8 atoms, 5 bands, 514 irreducible k-points): 18 s on 4 vCPUs (AMD EPYC).", "BoltzTraP2, band interpolation and search for valleys (8 atoms, 5 bands, 514 irreducible k-points): 17 s on 4 vCPUs (AMD EPYC).", "Together these used 1.8 vCPU-hours."]}}